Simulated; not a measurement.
{"formula": "Sc2HfFe9", "space_group": "R-3m", "property": "plasma frequency and Fermi velocity", "method": {"name": "r²SCAN", "program": "The DFT code and BoltzTraP2 26.3.1", "known_error": "In our tests on 28 metals, its plasma frequencies missed the measured ones by 13% in the median and were mostly too high, most of all in the magnets Fe and FeSn, at 1.7 and 2.6 times the measured."}, "notes": ["BoltzTraP2 interpolated the bands from 132 irreducible k-points. The sums over the Fermi surface are at 300 K, without spin–orbit coupling. The plasma frequency is Drude's, unscreened. All electrons are taken to have one mean free path λ, which isn't calculated. Correlations that make electrons heavier are left out.", "These are the figures of the magnetic order that is given, and can change much with that order.", "The remaining notes are on the crystal's structure and ground state.", "r²SCAN puts the magnetic metals Cr, Fe and Co too low in energy beside many of their compounds, so one that has been made can seem unstable, most of all where that element is among its competing phases.", "r²SCAN can give a metal moments that are too large, or that the real one lacks, and can choose the wrong order."], "structure": {"cell": {"a": 4.942, "c": 23.974}, "sites": [["Sc", "6c", 0, 0, 0.1431], ["Hf", "3a", 0, 0, 0], ["Fe", "3b", 0, 0, 0.5], ["Fe", "6c", 0, 0, 0.3329], ["Fe", "18h", 0.1663, 0.8337, 0.2507]], "relaxed_in": "r²SCAN", "starting_structure": "a calculated one from the Alexandria database"}, "values": {"plasma_frequency_eV": 3.17, "rms_fermi_velocity_1e5_m_per_s": 3.18, "resistivity_times_mean_free_path_1e-16_ohm_m2": 18.1, "lowest_plasma_frequency_eV": 2.43, "highest_plasma_frequency_eV": 3.48, "resistivity_times_mean_free_path_along_best_axis_1e-16_ohm_m2": 15.3, "resistivity_times_mean_free_path_along_worst_axis_1e-16_ohm_m2": 28.0, "spin_polarisation_of_current_percent": 36}, "ground_state": {"method": "r²SCAN", "program": "dft", "energy_above_hull_meV_per_atom": 57, "magnetic_order": "ferrimagnetic"}, "notes_on_the_results": {"notes": ["The plasma frequency is 3.48 eV in the ab plane and 2.43 along c, with a root mean square of 3.17.", "The resistivity times λ is 15.3 × 10⁻¹⁶ Ω m² in the ab plane and 28.0 along c, with a harmonic mean of 18.1.", "The mean plasma frequency is 2.61 eV for the majority spin and 1.80 eV for the minority spin, which add in squares. In these sums the two spins have 0.18 and 0.36 states per eV and atom, with root-mean-square velocities of 4.55 and 2.20 × 10⁵ m/s. With one relaxation time, the current's spin polarisation is 36%, in favour of the majority spin."]}, "run_times": {"this_property": ["r²SCAN single point with band energies, 3 runs (12 atoms, 500 k-points, spin-polarised): from 13 s (bands at 58 k-points) to 46 s (bands at 320 k-points) on 16 vCPUs (AMD EPYC), summing to 76 s.", "BoltzTraP2, band interpolation and Boltzmann transport, 2 runs (12 atoms): 8 s (16 bands, 58 irreducible k-points) and 11 s (17 bands, 132 irreducible k-points) on 4 vCPUs (Intel Xeon).", "Together these used 22 vCPU-minutes."]}}